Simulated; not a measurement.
{"molecule": "GeH2(OH2)", "what": "The cross section and rate for the ionisation of aquadihydridogermanium by electrons, with its polarisability, in the gas", "formula": "H4GeO", "ligands": {"OH2": "aqua"}, "about": "Each species is calculated as one molecule in vacuum, in its lowest form found. Molecules are chosen to fill series, and some have never been made.", "series": ["The ions of MH2(OH2), in the gas", "The ions of GeH2L (L neutral), in the gas"], "method": {"structure": "The lowest form found of the neutral, a singlet, from starts that the learned potential OrbMol-v2 proposed. It was relaxed in ωB97X-D3(BJ), in PySCF.", "cross_section": "The binary-encounter-Bethe (BEB) model of Kim and Rudd (Phys. Rev. A 50, 3954), a formula with no fitted constant, on the binding and kinetic energies of Hartree–Fock orbitals from PySCF 2.15.1. Those are in def2-TZVP. The level with the largest share (96%) of the orbital that ωB97X-D3(BJ)'s ion lacks is moved to ωB97M-V's vertical ionisation energy, as is any that lies above that, and the others keep Hartree–Fock's energies, which are often too deep. The rates depend strongly on those levels, so they're rougher than the peak. It's the total over all the ions that a collision gives, but leaves out excitation followed by autoionisation. Orbitals of like energies are listed together. Atoms beyond Ne have that basis uncontracted, and SBKJC core potentials, after Huo and Kim (Chem. Phys. Lett. 319, 576). Ionisation from those cores is left out.", "on_G₀W₀'s_levels": "The same sum, on ωB97X-D3(BJ)'s orbitals in that basis, with their binding energies from PySCF's G₀W₀ (density-fitted, by analytic continuation), and with no level moved. Each estimates a band of the photoelectron spectrum, without spin–orbit coupling, though beyond about 20 eV a real band often breaks up into satellites. Levels that DFT puts deeper than 40 eV only keep DFT's energies, and are marked so. A level's make-up is Löwdin's, in the free atoms' orbitals.", "dipole_and_polarisability": "ωB97M-V without its VV10 term, in PySCF, with all electrons in x2c-TZVPPall and diffuse functions. The polarisability is the electronic part alone, from the dipole in small static fields."}, "checks_against_measurements": ["On 13 measured peak cross sections of main-group molecules (etchants, CO2 and halides of Si, Ga, Ge and Sn), BEB on Hartree–Fock's levels is off by a mean of 1.54 Å² (20.6%), and it misses the limits that were set beforehand (20% in values, 50% in their differences, and 85% of those with the right sign). Its mean signed error is -9.8%, and its largest is 3.71 Å². Its differences between related molecules are 38% off, and 10 of the 11 that are clearly not zero have the right sign. On those 13, BEB on G₀W₀'s levels is off by 22.7%, and misses the limits too. On 7 more (alcohols, oxides of nitrogen and C2H2), which are too few to judge, the two are off by 12.5% and 20.6%, or 16.1% and 19.5% with a rough value for SiMe4.", "The rates, and the cross sections away from the peak, aren't checked.", "On 240 measured photoelectron bands up to 20 eV, of 50 small closed-shell molecules with no metal (matched in order), G₀W₀ is off by a mean of 0.24 eV (1.6%) and at most 1.0 eV, which passes the limit of 3% that was set beforehand. On 58 measured first bands of closed shells, many with heavy atoms, G₀W₀ is off by a mean of 0.15 eV (1.3%) and at most 0.5 eV, which passes the limit of 3% that was set beforehand. Radicals' aren't checked.", "On 16 measured polarisabilities (of hydrides, halides, three metallocenes and OsO4), ωB97M-V is off by a mean of 0.31 Å³ (3.6%), which passes the limit of 6% that was set beforehand, as do its trends. It had no case like this one, so this counts as unchecked."], "vertical_ionisation_energy_eV": {"ωB97M-V": 8.46, "PBE0-D3(BJ)": 8.38, "r²SCAN-D4": 8.38, "B2GP-PLYP-D3(BJ)": 8.42, "CCSD(T)": 8.54}, "Hartree–Fock_orbitals_[binding_eV,kinetic_eV,electrons]": [[8.3, 11.9, 2, "moved to the ionisation energy"], [11.1, 14.3, 2], [15.3, 46.3, 2], [17.3, 48.0, 2], [19.2, 32.2, 2], [21.5, 49.0, 2], [38.7, 71.4, 2], [561.5, 794.4, 2]], "BEB_cross_section_Å²": {"10 eV": 0.515, "12 eV": 1.27, "15 eV": 2.44, "20 eV": 3.99, "30 eV": 6.0, "50 eV": 7.2, "70 eV": 7.22, "100 eV": 6.75, "200 eV": 5.1, "500 eV": 2.9, "1000 eV": 1.74}, "its_peak": {"eV": 60, "Å²": 7.28}, "BEB_rate_coefficient_for_Maxwellian_electrons_m³_per_s": {"kT = 2 eV": {"value": 6.1e-16, "with_the_methods'_highest_and_lowest_ionisation_energies": [5.8e-16, 6.4e-16]}, "kT = 3 eV": {"value": 3.5e-15, "with_the_methods'_highest_and_lowest_ionisation_energies": [3.4e-15, 3.6e-15]}, "kT = 5 eV": {"value": 1.7e-14, "with_the_methods'_highest_and_lowest_ionisation_energies": [1.6e-14, 1.7e-14]}, "kT = 10 eV": {"value": 6.7e-14, "with_the_methods'_highest_and_lowest_ionisation_energies": [6.6e-14, 6.7e-14]}}, "on_G₀W₀'s_levels": {"G₀W₀_levels_[binding_eV,kinetic_eV,electrons,make-up]": [[8.5, 12.4, 2, "60% Ge 4p, 22% Ge 4s"], [10.8, 15.0, 2, "59% H 1s, 37% Ge 4p"], [13.9, 53.1, 2, "78% O 2p"], [15.9, 49.9, 2, "63% O 2p"], [17.6, 24.5, 2, "42% Ge 4s, 34% O 2p"], [20.5, 50.1, 2, "70% O 2p, 28% H 1s"], [34.1, 71.9, 2, "70% O 2s, 24% H 1s"], [525.0, 793.8, 2, "100% O 1s", "DFT's"]], "BEB_cross_section_Å²": {"10 eV": 0.497, "12 eV": 1.31, "15 eV": 2.53, "20 eV": 4.26, "30 eV": 6.41, "50 eV": 7.68, "70 eV": 7.69, "100 eV": 7.18, "200 eV": 5.42, "500 eV": 3.08, "1000 eV": 1.84}, "its_peak": {"eV": 60, "Å²": 7.76}, "BEB_rate_coefficient_for_Maxwellian_electrons_m³_per_s": {"kT = 2 eV": 6.2e-16, "kT = 3 eV": 3.6e-15, "kT = 5 eV": 1.8e-14, "kT = 10 eV": 7.1e-14}, "agreement": "Its first level, at 8.48 eV, is within 1% of ωB97M-V's vertical ionisation energy. Its peak is 7% above that on Hartree–Fock's levels, and its rate at kT = 3 eV is 3% above theirs."}, "in_ωB97M-V": {"dipole_moment_D": 3.39, "mean_polarisability_Å³": 7.34}, "atoms_in_ωB97X-D3(BJ)_Å": "Ge 0.000 0.000 0.000; H 0.367 -1.249 0.928; H 1.070 0.920 0.730; O -1.373 0.625 1.672; H -0.916 0.414 2.494; H -2.176 0.093 1.656", "run_times": ["ωB97X-D3(BJ) relaxations of a neutral species, with its vibrations, and its single points in four functionals and with spin–orbit coupling, and its ions at that structure, its Hartree–Fock orbitals and its dipole in small fields, in PySCF (6 atoms): 230 s on 4 vCPUs (AMD EPYC).", "ωB97X-D3(BJ) single points of a neutral and its cation, with the neutral's Hartree–Fock orbitals and G0W0 levels, in PySCF (6 atoms): 24 s on 4 vCPUs (Intel Xeon)."]}